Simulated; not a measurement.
{"material": "amorphous Y₀.₉Si₀.₁O₁.₅₅ on monolayer MoS₂", "family": "amorphous insulators on monolayer channels", "design": {"channel": "MoS2", "host": "Y", "guest": "Si", "share": 0.1, "nitrogen": 0}, "what": "one cell of amorphous Y₀.₉Si₀.₁O₁.₅₅", "formula": "Y36O62Si4", "method": "Quenched from the melt with the learned potential PET-MAD, which also gave the vibrations, and relaxed with its cell in r²SCAN (our DFT code). The gap with vibrations is from one snapshot, so its difference from the gap at rest is noisy. A gap is at Γ. It passes over one filled level for every 20 anions, and up to as many empty ones that are spread over fewer than ten atoms. The optical permittivity is from r²SCAN in VASP.", "check_against_measurements": {"summary": "This method failed its check, against 20 barriers for holes by photoemission on MoS₂ and WS₂ of one or more layers. A change of insulator was 1.31 eV off (root mean square), where 0.5 was allowed and predicting no change gives 1.28. The values were 1.0 eV off, and the worst, one each of TiO₂ and ZnO, 2.5 eV. Three changes of channel on silica were 0.95 eV off, against 0.57. Six conduction edges by internal photoemission were from 0.4 eV too low to 1.4 eV too high. These figures are from before hydrogen was tethered to the anions in the melt. The channel's gap, which the barrier for electrons subtracts, is unchecked, as are the density, the permittivity and the bonds.", "properties": {}}, "caveats": ["By our own rule, a cell is partly crystallised if its cations' strongest Bragg peak is over half a perfect crystal's. Glassy ones have 0.15 to 0.4 of it, and some lie between.", "The hybrid's gaps of these glasses can miss those of real films by about 2 eV either way. Silica's is 9.9 eV against a measured 8.9 (Afanas'ev and Stesmans, 2000)."], "quench_ps": 13.8, "partly_crystallised": false, "density_g_cm3": 4.863, "optical_permittivity_zz": 3.679, "gap_ev": {"r2scan": 4.397, "hse06": 5.388, "dielectric_dependent_pbe0": 6.324, "dielectric_dependent_pbe0_with_vibrations": 6.111}, "cations": {"Si": {"anions_around": 4.0, "median_bond_angstrom": 1.641}, "Y": {"anions_around": 6.361, "median_bond_angstrom": 2.289}}, "largest_force_left_ev_angstrom": 0.036, "structure_from_learned_potential": {"lattice_angstrom": [[11.446, 0.0, 0.0], [0.0, 11.446, 0.0], [0.0, 0.0, 11.446]], "sites_fractional": [["Si", 0.6254, 0.5354, 0.3812], ["O", 0.0098, 0.511, 0.5971], ["Y", 0.2087, 0.7938, 0.8266], ["Y", 0.989, 0.33, 0.5143], ["Y", 0.4516, 0.5933, 0.8987], ["O", 0.2185, 0.0503, 0.1042], ["O", 0.5081, 0.5823, 0.3086], ["Y", 0.6415, 0.449, 0.6799], ["O", 0.5426, 0.3022, 0.089], ["O", 0.7326, 0.6033, 0.3118], ["O", 0.0301, 0.5346, 0.9679], ["Y", 0.1611, 0.2897, 0.2442], ["O", 0.5956, 0.9965, 0.041], ["O", 0.6462, 0.5674, 0.0167], ["O", 0.1866, 0.1336, 0.3506], ["Y", 0.9631, 0.5312, 0.7875], ["Y", 0.4901, 0.9054, 0.8886], ["Y", 0.2559, 0.858, 0.1234], ["Si", 0.0431, 0.6427, 0.5557], ["Y", 0.7414, 0.0602, 0.9284], ["O", 0.8905, 0.7051, 0.8434], ["Y", 0.8373, 0.211, 0.1915], ["O", 0.1684, 0.3136, 0.5828], ["O", 0.792, 0.4429, 0.8082], ["Y", 0.6049, 0.6867, 0.1567], ["O", 0.4829, 0.9646, 0.7046], ["O", 0.5233, 0.3226, 0.5859], ["O", 0.2741, 0.4646, 0.2788], ["Y", 0.6849, 0.3881, 0.9774], ["Y", 0.5063, 0.1247, 0.1484], ["O", 0.5077, 0.7558, 0.0069], ["Y", 0.2435, 0.9222, 0.5416], ["Y", 0.0544, 0.7768, 0.3197], ["Y", 0.767, 0.7657, 0.4443], ["O", 0.0964, 0.9207, 0.4369], ["Y", 0.4506, 0.4073, 0.223], ["O", 0.6263, 0.398, 0.3452], ["Y", 0.6798, 0.9655, 0.6601], ["Y", 0.9426, 0.0284, 0.4596], ["O", 0.3313, 0.2346, 0.7511], ["Y", 0.8468, 0.2373, 0.751], ["O", 0.3876, 0.0048, 0.2747], ["O", 0.3836, 0.229, 0.2877], ["Y", 0.8983, 0.5085, 0.2613], ["O", 0.5972, 0.6264, 0.7616], ["O", 0.5359, 0.4015, 0.8488], ["O", 0.937, 0.6792, 0.4647], ["O", 0.1537, 0.6663, 0.4718], ["Y", 0.9611, 0.8871, 0.747], ["Y", 0.5138, 0.9346, 0.4187], ["O", 0.8104, 0.2404, 0.9528], ["O", 0.8505, 0.9091, 0.584], ["O", 0.8423, 0.3947, 0.1261], ["O", 0.0498, 0.8682, 0.9155], ["O", 0.6865, 0.8878, 0.8359], ["Y", 0.3666, 0.3365, 0.9312], ["O", 0.85, 0.0428, 0.0901], ["O", 0.3817, 0.8045, 0.4807], ["O", 0.018, 0.6278, 0.1932], ["Y", 0.32, 0.624, 0.3924], ["Y", 0.0286, 0.0291, 0.0317], ["O", 0.6673, 0.1398, 0.7578], ["O", 0.0637, 0.8696, 0.1484], ["O", 0.0647, 0.713, 0.6802], ["O", 0.9765, 0.1554, 0.6082], ["O", 0.61, 0.0777, 0.5154], ["O", 0.3007, 0.9405, 0.9309], ["O", 0.1924, 0.3604, 0.0621], ["Y", 0.7436, 0.9311, 0.1929], ["O", 0.1593, 0.1357, 0.9102], ["Y", 0.3245, 0.4042, 0.6448], ["Si", 0.2694, 0.0749, 0.9748], ["O", 0.3928, 0.5019, 0.0623], ["Y", 0.2056, 0.5533, 0.1073], ["O", 0.389, 0.5612, 0.5592], ["Y", 0.4818, 0.1533, 0.6637], ["O", 0.639, 0.5759, 0.5151], ["O", 0.6202, 0.8263, 0.5436], ["O", 0.3627, 0.075, 0.4867], ["Y", 0.6799, 0.2399, 0.4504], ["O", 0.0156, 0.3232, 0.7998], ["O", 0.7786, 0.7681, 0.082], ["Y", 0.7132, 0.707, 0.8963], ["O", 0.8634, 0.1924, 0.3846], ["O", 0.0187, 0.3845, 0.3341], ["O", 0.3915, 0.1438, 0.9787], ["O", 0.1519, 0.9552, 0.7023], ["Y", 0.4877, 0.7104, 0.6236], ["O", 0.0183, 0.2059, 0.1339], ["O", 0.3871, 0.7499, 0.7863], ["Si", 0.3244, 0.1126, 0.3513], ["O", 0.868, 0.8879, 0.3345], ["O", 0.243, 0.7233, 0.2484], ["Y", 0.0091, 0.3404, 0.9924], ["O", 0.7881, 0.3323, 0.5844], ["O", 0.9065, 0.0497, 0.8298], ["O", 0.6659, 0.1161, 0.2571], ["Y", 0.9795, 0.7259, 0.0263], ["O", 0.3079, 0.4823, 0.818], ["O", 0.2164, 0.7123, 0.9992], ["Y", 0.1379, 0.1788, 0.7199], ["O", 0.6195, 0.8289, 0.2971]]}, "structure_after_r2scan": {"lattice_angstrom": [[11.246, 0.039, -0.146], [0.039, 11.516, -0.382], [-0.146, -0.382, 11.365]], "sites_fractional": [["Si", 0.6322, 0.5358, 0.3812], ["O", 0.9999, 0.5158, 0.5981], ["Y", 0.1997, 0.7831, 0.8295], ["Y", 0.9791, 0.3268, 0.512], ["Y", 0.447, 0.5962, 0.9011], ["O", 0.2477, 0.0642, 0.1075], ["O", 0.5102, 0.5808, 0.3112], ["Y", 0.6362, 0.447, 0.6763], ["O", 0.5316, 0.2965, 0.0785], ["O", 0.7323, 0.6066, 0.3107], ["O", 0.0335, 0.5223, 0.974], ["Y", 0.1674, 0.2919, 0.2503], ["O", 0.5935, 0.9945, 0.0412], ["O", 0.6366, 0.578, 0.0088], ["O", 0.177, 0.1297, 0.3463], ["Y", 0.9616, 0.514, 0.7926], ["Y", 0.4782, 0.9123, 0.8803], ["Y", 0.2883, 0.8511, 0.1245], ["Si", 0.0405, 0.6397, 0.5509], ["Y", 0.7358, 0.0635, 0.9321], ["O", 0.8959, 0.6851, 0.851], ["Y", 0.8382, 0.2238, 0.1957], ["O", 0.1624, 0.3156, 0.5811], ["O", 0.7864, 0.4332, 0.8128], ["Y", 0.5924, 0.6898, 0.1597], ["O", 0.4579, 0.9646, 0.6896], ["O", 0.5165, 0.3169, 0.5792], ["O", 0.2753, 0.4618, 0.2801], ["Y", 0.6837, 0.393, 0.9762], ["Y", 0.4924, 0.1222, 0.1435], ["O", 0.4664, 0.7713, 0.035], ["Y", 0.2701, 0.9276, 0.5714], ["Y", 0.0762, 0.78, 0.322], ["Y", 0.7766, 0.7795, 0.4336], ["O", 0.1177, 0.9183, 0.4554], ["Y", 0.4509, 0.4049, 0.2226], ["O", 0.6336, 0.3971, 0.3412], ["Y", 0.6948, 0.9704, 0.6637], ["Y", 0.9614, 0.0306, 0.4499], ["O", 0.3273, 0.2431, 0.7491], ["Y", 0.8366, 0.232, 0.7474], ["O", 0.3876, 0.9959, 0.2771], ["O", 0.3786, 0.2229, 0.2944], ["Y", 0.9072, 0.5215, 0.2686], ["O", 0.594, 0.6224, 0.767], ["O", 0.5315, 0.4019, 0.8439], ["O", 0.9381, 0.675, 0.4526], ["O", 0.1532, 0.6467, 0.4672], ["Y", 0.9777, 0.9053, 0.7286], ["Y", 0.5124, 0.9295, 0.4267], ["O", 0.8141, 0.2388, 0.9536], ["O", 0.8591, 0.9135, 0.5671], ["O", 0.8403, 0.4019, 0.1287], ["O", 0.0341, 0.8779, 0.9139], ["O", 0.6671, 0.881, 0.8291], ["Y", 0.3705, 0.3348, 0.9301], ["O", 0.8536, 0.0457, 0.0909], ["O", 0.3862, 0.7971, 0.4843], ["O", 0.0259, 0.6323, 0.1925], ["Y", 0.3253, 0.6207, 0.398], ["Y", 0.0435, 0.0246, 0.0593], ["O", 0.6477, 0.1438, 0.7705], ["O", 0.0875, 0.8729, 0.1556], ["O", 0.0681, 0.7258, 0.6706], ["O", 0.9751, 0.1551, 0.6078], ["O", 0.6162, 0.0741, 0.5199], ["O", 0.2859, 0.9329, 0.9308], ["O", 0.2017, 0.3539, 0.0651], ["Y", 0.7419, 0.9388, 0.1903], ["O", 0.15, 0.1335, 0.9153], ["Y", 0.323, 0.4059, 0.6435], ["Si", 0.2687, 0.073, 0.9679], ["O", 0.3991, 0.5067, 0.0668], ["Y", 0.2075, 0.5513, 0.1055], ["O", 0.3958, 0.5583, 0.5657], ["Y", 0.4815, 0.1561, 0.6661], ["O", 0.6451, 0.5723, 0.5193], ["O", 0.6285, 0.8257, 0.5457], ["O", 0.3598, 0.0769, 0.4882], ["Y", 0.6701, 0.2327, 0.4421], ["O", 0.0109, 0.3171, 0.8017], ["O", 0.7739, 0.7736, 0.0817], ["Y", 0.7187, 0.7108, 0.8966], ["O", 0.8659, 0.1901, 0.3838], ["O", 0.0118, 0.3836, 0.3352], ["O", 0.3976, 0.1283, 0.9487], ["O", 0.1545, 0.9748, 0.7128], ["Y", 0.5, 0.7111, 0.6268], ["O", 0.0211, 0.2088, 0.1391], ["O", 0.3847, 0.7525, 0.7866], ["Si", 0.3182, 0.1064, 0.352], ["O", 0.8825, 0.891, 0.3228], ["O", 0.2606, 0.719, 0.2458], ["Y", 0.0107, 0.3322, 0.996], ["O", 0.7814, 0.3259, 0.5852], ["O", 0.8581, 0.0396, 0.7881], ["O", 0.6589, 0.1302, 0.253], ["Y", 0.9894, 0.727, 0.027], ["O", 0.3008, 0.4852, 0.8229], ["O", 0.2016, 0.7079, 0.9958], ["Y", 0.1386, 0.1861, 0.7199], ["O", 0.625, 0.8375, 0.2973]]}, "run_times": ["r²SCAN and HSE06 on the channel in our DFT code, 2 runs (3 to 12 atoms): 8 to 30 s each on 16 vCPUs (AMD EPYC, Intel Xeon).", "melt, quench and vibrations of the glass with PET-MAD, 6 runs (102 atoms): 940 to 2,115 s each on 4 vCPUs (AMD EPYC, Intel Xeon).", "r²SCAN relaxation of the glass in our DFT code, 6 runs (102 atoms): 167 to 469 s each on 16 vCPUs (AMD EPYC, Intel Xeon).", "levels of the glass in our DFT code, once with HSE06 and twice with dielectric-dependent PBE0, 6 runs (102 atoms): 212 to 444 s each on 16 vCPUs (AMD EPYC, Intel Xeon).", "melt and quench of the film with PET-MAD, 16 runs (119 atoms): 603 to 2,166 s each on 4 vCPUs (AMD EPYC, Intel Xeon).", "relaxation of the sheet on the film with PET-MAD and D3, 16 runs (155 atoms): 311 to 675 s each on 4 vCPUs (AMD EPYC).", "r²SCAN+rVV10 relaxation of the stack in our DFT code, 16 runs (155 atoms): 56 to 250 s each on 16 vCPUs (AMD EPYC, Intel Xeon)."]}